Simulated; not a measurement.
{"formula": "Cs6ZnS4", "space_group": "P6_3mc", "property": "relaxed structure and formation energy", "method": {"name": "r²SCAN+rVV10", "program": "dft"}, "notes": ["A learned potential took the relaxation's first steps, and DFT finished it. No distortion of lower symmetry was looked for, except any that an order of spins or orbitals brings, so the crystal may be unstable against one.", "The hull is built from a list of measured and predicted phases of these elements, in the same method. Most of those were relaxed by a learned potential and then loosely by DFT, which in a few left the potential's cell as it was.", "A label such as Cs1 counts that element's sites, in the structure's order.", "The formation energy is relative to bcc Cs, hcp Zn and orthorhombic S₈.", "Our list of phases has no other structure of this formula, so none was compared.", "The gap in r²SCAN+rVV10 is typically 20 to 30% too narrow, by our tests."], "structure": {"cell": {"a": 10.455, "c": 8.342}, "sites": [["Cs", "6c", 0.1446, 0.8554, 0], ["Cs", "6c", 0.4682, 0.5318, 0.3158], ["Zn", "2b", "1/3", "2/3", 0.708], ["S", "2b", "1/3", "2/3", -0.0015], ["S", "6c", 0.2055, 0.7945, 0.6184]], "relaxed_in": "r²SCAN+rVV10", "before_relaxation": {"source": "a guess, made by putting other elements into another crystal's structure, and relaxing or resizing it with learned potentials", "space_group": "P6_3mc", "cell": {"a": 10.591, "c": 8.325}, "sites": [["Cs", "6c", 0.1454, 0.8546, 0], ["Cs", "6c", 0.4693, 0.5307, 0.3153], ["Zn", "2b", "1/3", "2/3", 0.7083], ["S", "2b", "1/3", "2/3", 0.0002], ["S", "6c", 0.2065, 0.7935, 0.6176]]}}, "values": {"formation_energy_eV_per_atom": -1.281, "energy_above_hull_meV_per_atom": 3, "cohesive_energy_eV_per_atom": 2.98, "band_gap_eV": 1.96, "gap_is_direct": true, "least_direct_gap_eV": 1.96, "density_g_per_cm3": 4.17, "volume_Å3_per_atom": 35.89, "magnetic_order": "none", "dimensions_of_bonding": 3, "is_polar": true, "nearest_neighbours_Å": {"Zn–S": 2.42, "Cs–S": 3.37}, "neighbours": {"Cs1": "4 S (1 at 3.37, 1 at 3.42 and 2 at 3.45 Å) [CsS₄, with angles of 71, 103, 110 and 138°]", "Cs2": "6 S at 3.47 to 3.90 Å, 1 Zn at 3.71 Å and 2 Cs at 3.83 Å", "Zn": "4 S (1 at 2.42 and 3 at 2.43 Å) [ZnS₄ tetrahedron]", "S1": "1 Zn at 2.42 Å and 9 Cs (3 at 3.42, 3 at 3.60 and 3 at 3.90 Å)", "S2": "1 Zn at 2.43 Å and 7 Cs at 3.37 to 3.56 Å"}, "lowest_mixture_of_other_formulas": [{"formula": "Cs2S", "space_group": "Pnma", "share_of_atoms": 0.545, "formation_energy_eV_per_atom": -1.279, "structure_is_from": "the Materials Project"}, {"formula": "Cs2ZnS2", "space_group": "Ibam", "share_of_atoms": 0.455, "formation_energy_eV_per_atom": -1.29, "structure_is_by_analogy": true}], "energy_above_that_mixture_meV_per_atom": 3}, "notes_on_the_results": {"notes": ["The relaxed crystal is itself among the listed phases, one built by analogy with a form of Na₆ZnS₄.", "No moments survive from a start with parallel spins.", "The band gap is direct, at Γ."], "on_the_method": {"known_error": "On compounds with a large volume per atom in our tests, it missed measured formation enthalpies by 0.06 eV per atom and volumes by 1.7% on average. Its competing phases and elements may have used any of our builds. Put on one zero, their energies agreed within 0.13 meV per atom in nine of ten, but about one magnetic run in fifty ended in another state."}}, "run_times": {"relaxation_and_ground_state": ["The learned potential PET-MAD, first guess at the structure, which DFT may not use (22 atoms): 14 s on 4 vCPUs (Intel Xeon).", "r²SCAN+rVV10 single point (22 atoms, 3×3×3 k-mesh, spin-polarised): 21 s on 16 vCPUs (Intel Xeon).", "r²SCAN+rVV10 relaxation, 2 runs (22 atoms): 20 s (80 k-points, 2 steps) and 36 s (3×3×3 k-mesh, 6 steps) on 16 vCPUs (Intel Xeon).", "r²SCAN+rVV10 single point with band energies (22 atoms, 3×3×3 k-mesh, bands at 28 k-points): 54 s on 16 vCPUs (Intel Xeon).", "r²SCAN+rVV10 single point with band energies (22 atoms, 3×3×3 k-mesh, bands at 3 k-points): 30 s on 4 vCPUs (Intel Xeon).", "Together these used 38 vCPU-minutes."]}}